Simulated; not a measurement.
{"formula": "Cs2KRuCl6", "space_group": "Fm-3m", "property": "band gap", "method": {"name": "HSE06, without phonons or spin–orbit coupling", "program": "dft", "known_error": "In our one test on a magnet of a 4d or 5d metal HSE06's gap was about 2 eV wider than the measured one, and in 44 magnetic insulators of 3d metals it missed by 0.7 eV on average."}, "notes": ["The least direct gap is taken within one spin.", "An atomic sphere holds only a third to three quarters of a 4d or 5d ion's spin.", "The remaining notes are on the crystal's structure and ground state.", "r²SCAN+rVV10 can choose the wrong magnetic order, or give one to a crystal that really has none."], "caution": "The crystal's structure or ground state is in some doubt; see the notes after the results.", "values": {"band_gap_eV": 2.04, "gap_type": "indirect", "valence_top_at": "X", "conduction_bottom_at": "Γ", "least_direct_gap_eV": 2.19, "least_direct_gap_at": "X", "sizes_of_the_largest_moments_within_atomic_spheres_μB": {"Ru": 0.76}}, "structure": {"cell": {"a": 10.57}, "sites": [["Cs", "8c", 0.25, 0.25, 0.25], ["K", "4a", 0, 0, 0], ["Ru", "4b", 0.5, 0.5, 0.5], ["Cl", "24e", 0.2761, 0, 0]], "relaxed_in": "r²SCAN+rVV10", "starting_structure": "a calculated one from the Alexandria database"}, "ground_state": {"method": "r²SCAN+rVV10", "program": "dft", "energy_above_hull_meV_per_atom": 11, "band_gap_eV": 0.53, "magnetic_order": "ferromagnetic", "kind_of_order_is_decided_in_this_method": false}, "notes_on_the_results": {"notes": ["Both edges belong to the minority spin.", "The remaining notes are on the crystal's structure and ground state.", "A distortion to a lower symmetry shifts atoms by up to 0.01 Å, which is averaged out in the structure that is given.", "The ground state leaves out spin–orbit coupling, which is strong on Ru, and can change or remove the moments, and with them the order and any gap."]}, "run_times": {"this_property": ["HSE06 single point with band energies (10 atoms, 3×3×3 k-mesh, bands at 3 k-points, spin-polarised): 12 s on 16 vCPUs (AMD EPYC)."]}}